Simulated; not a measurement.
{"formula": "La7GeN5", "space_group": "Cmcm", "property": "relaxed structure and formation energy", "method": {"name": "r²SCAN", "program": "dft", "known_error": "On compounds other than oxides and halides in our tests, it missed measured formation enthalpies by 0.06 eV per atom and volumes by 1.6% on average. Its competing phases and elements may have used any of our builds. Put on one zero, their energies agreed within 0.13 meV per atom in nine of ten, but about one magnetic run in fifty ended in another state."}, "notes": ["A learned potential took the relaxation's first steps, and DFT finished it. No distortion of lower symmetry was looked for, except any that an order of spins or orbitals brings, so the crystal may be unstable against one.", "The hull is built from a list of measured and predicted phases of these elements, in the same method. Most of those were relaxed by a learned potential and then loosely by DFT, which in a few left the potential's cell as it was.", "The states at the Fermi level are averaged over about 0.1 eV.", "A label such as La1 counts that element's sites, in the structure's order.", "The formation energy is relative to double hcp La, diamond Ge and N₂ molecules.", "Our list of phases has no other structure of this formula, so none was compared."], "caution": "Some of these results are doubtful; see the notes after them.", "structure": {"cell": {"a": 3.821, "b": 12.557, "c": 22.869}, "sites": [["La", "4c", 0, 0.4892, 0.25], ["La", "8f", 0, 0.0846, 0.6021], ["La", "8f", 0, 0.1794, 0.1627], ["La", "8f", 0, 0.3632, 0.5313], ["Ge", "4c", 0, 0.8038, 0.25], ["N", "4a", 0, 0, 0], ["N", "8f", 0, 0.2768, 0.0716], ["N", "8f", 0, 0.4484, 0.6403]], "relaxed_in": "r²SCAN", "before_relaxation": {"source": "a guess, made by putting other elements into another crystal's structure, and relaxing or resizing it with learned potentials", "space_group": "Cmcm", "cell": {"a": 3.812, "b": 12.462, "c": 22.584}, "sites": [["La", "4c", 0, 0.4843, 0.25], ["La", "8f", 0, 0.0846, 0.603], ["La", "8f", 0, 0.1798, 0.1637], ["La", "8f", 0, 0.3634, 0.5319], ["Ge", "4c", 0, 0.8019, 0.25], ["N", "4a", 0, 0, 0], ["N", "8f", 0, 0.2757, 0.071], ["N", "8f", 0, 0.4541, 0.6406]]}}, "values": {"formation_energy_eV_per_atom": -1.353, "energy_above_hull_meV_per_atom": 8, "cohesive_energy_eV_per_atom": 5.61, "band_gap_eV": 0.0, "states_at_fermi_level_per_eV_per_atom": 0.31, "unenhanced_sommerfeld_coefficient_mJ_per_K2_per_mol_of_atoms": 0.74, "density_g_per_cm3": 6.75, "volume_Å3_per_atom": 21.1, "magnetic_order": "ferromagnetic", "kind_of_order_is_decided_in_this_method": false, "net_moment_μB_per_formula_unit": 0.57, "dimensions_of_bonding": 3, "is_polar": false, "nearest_neighbours_Å": {"La–N": 2.41, "La–Ge": 3.01}, "neighbours": {"La1": "2 N at 2.63 Å (145° apart), 2 Ge at 3.01 Å and 10 La (4 at 3.65, 2 at 3.82 and 4 at 3.99 Å) [1 more Ge at 3.95 Å]", "La2": "5 N (1 at 2.56, 2 at 2.68 and 2 at 2.71 Å), 12 La at 3.59 to 3.99 Å and 1 Ge at 3.66 Å", "La3": "3 N (1 at 2.41 and 2 at 2.55 Å), 2 Ge at 3.17 Å and 10 La at 3.59 to 3.99 Å", "La4": "6 N at 2.59 to 2.75 Å and 12 La at 3.60 to 3.85 Å [LaN₆ octahedron]", "Ge": "8 La (2 at 3.01, 4 at 3.17 and 2 at 3.66 Å) [1 more La at 3.95 Å]", "N1, N2 and N3": "6 La at 2.41 to 2.75 Å"}, "shortest_distances_of_other_pairs_Å": {"Ge–Ge": 3.82}, "lowest_mixture_of_other_formulas": [{"formula": "La6N5", "space_group": "C2/m", "share_of_atoms": 0.564, "formation_energy_eV_per_atom": -1.408, "structure_is_from": "Alexandria"}, {"formula": "LaN", "space_group": "I4mm", "share_of_atoms": 0.256, "formation_energy_eV_per_atom": -1.531, "structure_is_from": "our own calculations"}, {"formula": "La4Ge3", "space_group": "I-43d", "share_of_atoms": 0.179, "formation_energy_eV_per_atom": -0.974, "structure_is_by_analogy": true}], "energy_above_that_mixture_meV_per_atom": 8}, "notes_on_the_results": {"notes": ["Through its 2 to 6 N, each La shares edges with 0 to 12 La, and corners with 6 to 10 La (La–N–La 90 to 180°). That count leaves out Ge.", "The LaN in the mixture lies 12 meV per atom below a measured form, which is in space group Fm-3m (COD 1537959).", "The relaxed crystal is itself among the listed phases, one built by analogy with a form of La₇PN₅.", "The magnetic order is undecided, since a rougher run with opposed spins, which are slight within the atomic spheres, ended near or below parallel spins and wasn't followed up. DFT often gives a metal weak moments that the real one lacks, so this one's may not be real."]}, "run_times": {"relaxation_and_ground_state": ["The learned potential PET-MAD, first guess at the structure, which DFT may not use (26 atoms): 13 s on 4 vCPUs (AMD EPYC).", "r²SCAN single point, 2 runs (26 atoms): 33 s (54 k-points, light settings) and 74 s (20 k-points, spin-polarised) on 4 vCPUs (AMD EPYC).", "r²SCAN single point, 10 runs: from 18 s (26 atoms, 54 k-points, spin-polarised, light settings) to 1.9 min (52 atoms, 48 k-points, spin-polarised, light settings) on 16 vCPUs, summing to 8.5 min.", "r²SCAN relaxation, 3 runs (26 atoms, 80 k-points): from 35 s (6 steps) to 75 s (spin-polarised, 5 steps) on 16 vCPUs (AMD EPYC), summing to 2.9 min.", "r²SCAN single point with band energies (26 atoms, 216 k-points, bands at 90 k-points, spin-polarised): 1.8 min on 16 vCPUs (AMD EPYC).", "Together these used 3.6 vCPU-hours."]}}